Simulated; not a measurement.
{"formula": "YAl3N4", "space_group": "Cm", "property": "point defect", "of": {"defect": "interstitial Ru"}, "method": {"name": "r²SCAN supercell at one k-point, searched from several starting structures in PBEsol, corrected for its size, and set against HSE06's band edges", "program": "VASP 6.6.1, with our DFT code for the band edges and the permittivity, and pydefect 0.10.1 for the correction", "known_error": "Twenty-nine levels of Ti to Cu, nearly all in tetrahedral semiconductors, were 0.2 eV from measured ones on average, but both in gaps of over 3.5 eV were 0.8 too high; formation energies were 0.5 eV off for Schottky and Frenkel pairs, nearly all in halides, and a like calculation of neutral oxygen vacancies was 0.8 eV off; those tests had no 4d or 5d guest."}, "notes": ["Charges from +4 to −4 were calculated, in a supercell of 72 atoms whose images lie 9.8 Å apart. There, at one mean-value k-point, away from Γ, VASP relaxed 91 defect structures with PBEsol, and then, with r²SCAN, the best at each charge that the defect held. A relaxation stops, often at its first step in the second functional, once it is predicted to gain under 4 meV more in the first or 8 meV in the second, and that gain is counted. One that runs out of steps may have up to 50 meV left. The size correction (after Kumagai and Oba) uses a static permittivity of 9.6 to 11.5 by axis.", "Each charge's spin was chosen at a k-point that splits degenerate levels, and in PBEsol unless another came close there, so a higher one may be the true one. Only its likeliest places were calculated, so a lower one may have been missed. Only the nearest neighbours are listed, so longer bonds may be left out.", "The remaining notes are on the crystal's structure and ground state.", "The gap in r²SCAN is typically 20 to 30% too narrow, by our tests."], "caution": "Some of these results are doubtful; see the notes after them.", "values": {"stable_charges": null, "transition_levels": null, "formation_energy_with_fermi_level_at_valence_band_top_eV": null, "formation_energy_with_fermi_level_in_mid_gap_eV": null}, "structure": {"cell": {"a": 11.845, "b": 3.27, "c": 5.734, "beta": 118.32}, "sites": [["Y", "2a", 0, 0, 0], ["Al", "2a", 0.236, 0, 0.8851], ["Al", "2a", 0.4981, 0, 0.4855], ["Al", "2a", 0.7509, 0, 0.4139], ["N", "2a", 0.0531, 0, 0.6809], ["N", "2a", 0.3038, 0, 0.2897], ["N", "2a", 0.5733, 0, 0.2668], ["N", "2a", 0.7878, 0, 0.784]], "relaxed_in": "r²SCAN", "starting_structure": "an ordered model of a disordered alloy, made by putting other elements into a structure from the Materials Project or the Crystallography Open Database and relaxing it with the learned potential PET-OMat"}, "ground_state": {"method": "r²SCAN", "program": "our DFT code", "energy_above_hull_meV_per_atom": 276, "magnetic_order": "none"}, "notes_on_the_results": {"notes": ["The band edges are HSE06's, by our DFT code, 3.7 eV apart. Aligned by the mean electrostatic potential, HSE06's valence-band top lies 0.68 eV below r²SCAN's, and its conduction-band bottom 0.03 eV above r²SCAN's, whose gap is 3.00 eV with the supercell's settings. Unless it is said below, a deep level stays put while those edges move, so its depth changes by that edge's shift.", "The defect's levels aren't settled, since at a charge of −4 the whole cell rearranged. Started from the same rearrangement, the perfect supercell gains nothing that matters in PBEsol, so the rearrangement is the defect's own, and reaches too far for this cell.", "The study goes on without counting those runs of the defect, so none of the numbers below is settled. That leaves no calculated state at a charge of −4, though one there may be stable. It may lie far lower, so any formation energy below may be far too high, and any charge beyond those that were calculated is a guess. As the Fermi level rises through the gap, the defect's charge goes from +4 to +3, then +2, then 0, then −1, then −2, then −3. (+4/+3) lies 0.41 eV above the valence-band top and 3.30 eV below the conduction-band bottom. (+3/+2) lies 0.42 eV above the valence-band top and 3.29 eV below the conduction-band bottom. (+2/0) lies 2.11 eV above the valence-band top and 1.60 eV below the conduction-band bottom. It takes more than one electron at once (negative U), and there the charge +1 lies 0.51 eV higher. (0/−1) lies 2.30 eV above the valence-band top and 1.41 eV below the conduction-band bottom. (−1/−2) lies 2.74 eV above the valence-band top and 0.97 eV below the conduction-band bottom. (−2/−3) lies 3.24 eV above the valence-band top and 0.47 eV below the conduction-band bottom.", "At a charge of +2, it has 6 N at 2.07 to 2.36 Å and 3 Al at 2.32 Å. At a charge of +3, with one unpaired electron and 77% of the atoms' spin on one Ru, it has 6 N at 2.03 to 2.34 Å and 3 Al at 2.33 Å. At a charge of +4, it has 4 N at 1.91 to 2.30 Å, and one Al atom has moved 1.6 Å away from it. At a charge of 0, with two unpaired electrons and 79% of the atoms' spin on one Ru, it has 2 N at 1.91 to 2.17 Å, and one Al atom has moved 1.1 Å away from it. At a charge of −1, with one unpaired electron and 80% of the atoms' spin on one Ru, it has 2 N at 2.05 to 2.16 Å and 1 Al at 2.31 Å, and 2 N atoms have moved 0.8 Å off their sites.", "Formation energy, not settled: 3.67 eV with the Fermi level in mid-gap (−0.86 eV at the valence-band top and 1.32 eV at the conduction-band bottom), under the conditions of growth that favour the defect most, with a chemical potential, counted from the element at 0 K, of 0.00 eV for Ru, in equilibrium with elemental Ru. Where the energy is below zero, the defect would form until it had moved the Fermi level.", "At a charge of −1 the defect can capture a hole from the valence-band top, which frees 2.30 eV. Its luminescence isn't settled, since its levels aren't, so these numbers are only for information. The atoms then rearrange, by 18.7 amu^½ Å in mass-weighted distance, and give 0.86 eV to phonons, so the emission peaks at 1.44 eV. Of that relaxation, 0.20 eV is the correction for the cell's size, mostly for the ions' polarisation beyond it. The motion and its forces are only those within the cell. An atom moves by 1.5 Å or more, so that distance is too long if a like site lies nearer. By the forces that set off that motion, the phonons' mean energy is 48 meV, and so the Huang–Rhys factor is 18. That makes the band 0.48 eV wide at half its height in the cold, and 0.56 eV at 300 K. The two states' parabolas cross 0.60 eV up, which is the classical barrier to capture without light. Any error in HSE06's gap passes into these energies.", "At a charge of +4 and −4 at least one starting structure didn't settle, or rearranged the whole cell, and is left out. Where Ru has a partly filled d or f shell, its levels are less sure, since r²SCAN misplaces such a shell.", "These further numbers aren't settled. A state at a charge of −4 isn't counted, since the whole cell rearranged. If it is counted, then by r²SCAN's own states, at +4, +3, +2, +1, 0, −1, −2, −3 and −4, the uncounted state at a charge of −4 misses being stable by 0.36 eV.", "No functional gave this defect settled charges or levels, so there are none to compare."]}, "run_times": {"this_property": ["Our DFT code, r²SCAN single point (8 atoms, 96 k-points): 4 s on 4 vCPUs (AMD EPYC).", "Our DFT code, HSE06 single point with band energies (8 atoms, 108 k-points, bands at 3 k-points): 39 s on 16 vCPUs (AMD EPYC).", "Our DFT code, r²SCAN single point with band energies (8 atoms, 225 k-points, bands at 4 k-points): 8 s on 4 vCPUs (AMD EPYC).", "Our DFT code, r²SCAN DFPT Γ-point phonons, permittivity and Born charges with their ground state (8 atoms, 96 k-points, further k-points of its own for the field's response): 10 s on 16 vCPUs (AMD EPYC).", "pydefect, finite-size charge corrections, 86 runs: 2 to 4 s each on 4 vCPUs (AMD EPYC), summing to 3.4 min.", "Its runs, timed or not, include those on the perfect crystal, and any on an element, but not those behind its hull of competing phases."]}}